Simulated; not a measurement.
{"formula": "Ga2ZrI4Br2", "space_group": "C2/m", "property": "orbital make-up of the electronic states", "method": {"name": "r²SCAN+rVV10, with Löwdin's projections of the states", "program": "our DFT code", "known_error": "In our tests on 61 crystals, our DFT code and VASP agreed within 0.05 eV on a centre and 1 point on a share nine times in ten, but another choice of orbitals often changes a share by 10 to 60% of itself, and typically moves a centre by 0.1 eV, or by 0.3 for an early metal's d and 0.7 for a metal's p."}, "notes": ["Our DFT code projects the states on free atoms' orbitals, made orthogonal by Löwdin's method, and our own script averages over energy, so counts and shares are approximate.", "A shell's centre is the mean energy of the middle 80% of its filled states, over all its element's atoms, and its marks are the means around their 10% and 90% points. Its count includes its share of the bonds, so a formally empty shell has one too.", "Energies are from the valence-band top, and states are counted down to −17 eV. A shell may have gaps between its marks, so its centre is a mean and needn't be a level. Weight in a distant band can pull a mark far out, and the centre too.", "The shares of the highest filled and the lowest empty state are means over any states that are degenerate with them. Those within 0.3 eV can differ, since a flatter band nearby can outweigh that state.", "The rest of the states lies in shells that aren't named, such as most elements' outer s, or in no orbital, as between the atoms. Most metals' empty p shells aren't projected on, so their neighbours' counts and shares take in part of that weight.", "These states are calculated without spin–orbit coupling, which would split Br 4p and I 5p.", "The remaining notes are on the crystal's structure and ground state.", "The gap of a halide in r²SCAN+rVV10 is typically 25 to 35% too narrow, by our tests."], "values": {"filled_shells": {"Ga 4s": {"electrons_per_atom": 1.9, "centre_eV": -3.31, "lower_mark_eV": -4.9, "upper_mark_eV": -0.3}, "Ga 4p": {"electrons_per_atom": 1.0, "centre_eV": null, "lower_mark_eV": null, "upper_mark_eV": -0.6}, "Zr 4d": {"electrons_per_atom": 2.6, "centre_eV": null, "lower_mark_eV": null, "upper_mark_eV": -1.2}, "I 5p": {"electrons_per_atom": 5.2, "centre_eV": -1.79, "lower_mark_eV": -3.6, "upper_mark_eV": -0.5}, "Br 4p": {"electrons_per_atom": 5.3, "centre_eV": -2.29, "lower_mark_eV": -3.8, "upper_mark_eV": -0.9}}, "shares_within_0.3_eV_of_the_valence_band_top_percent": {"I 5p": 58, "Ga 4s": 24, "Br 4p": 9, "Ga 4p": 7, "Zr 4d": 1, "the rest": 1}, "shares_within_0.3_eV_of_the_conduction_band_bottom_percent": {"Zr 4d": 79, "I 5p": 10, "Ga 4p": 7, "Br 4p": 1, "the rest": 3}, "shares_of_the_highest_filled_state_percent": {"I 5p": 52, "Ga 4s": 27, "Br 4p": 14, "Ga 4p": 6, "Zr 4d": 1, "the rest": 1}, "shares_of_the_lowest_empty_state_percent": {"Zr 4d": 81, "Ga 4p": 11, "I 5p": 5, "the rest": 3}}, "structure": {"cell": {"a": 12.925, "b": 7.971, "c": 6.681, "beta": 104.48}, "sites": [["Ga", "4i", 0.2761, 0, 0.786], ["Zr", "2a", 0, 0, 0], ["I", "8j", 0.0977, 0.2512, 0.7998], ["Br", "4i", 0.1675, 0, 0.3121]], "relaxed_in": "r²SCAN+rVV10", "starting_structure": "a calculated one from the Alexandria database"}, "ground_state": {"method": "r²SCAN+rVV10", "program": "our DFT code", "energy_above_hull_meV_per_atom": 77, "magnetic_order": "none"}, "notes_on_the_results": {"notes": ["Part of Ga 4p lies far down, among the s bands, which pull its lower mark down to −12.4 eV, and can pull its centre too, which comes out at −3.55 eV, so neither is given as a value.", "Part of Zr 4d lies far down, among the s bands, which pull its lower mark down to −8.5 eV, and can pull its centre too, which comes out at −2.81 eV, so neither is given as a value."]}, "run_times": {"this_property": ["Our DFT code, r²SCAN+rVV10 single point with density of states (9 atoms, 4×4×4 k-mesh, 9×9×9 k-mesh for the density of states): 20 s on 16 vCPUs (AMD EPYC)."]}}